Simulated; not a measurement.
{"formula": "NpSi", "space_group": "Cmcm", "property": "optical response and colour of a metal", "method": {"name": "r²SCAN", "program": "dft", "known_error": "In our tests on 21 metals, its reflectance near 633 nm missed the measured one by 4 percentage points in the median, but by 19 to 28 in copper, TiN and AuAl₂, and in an earlier test by 38 in VN."}, "notes": ["The spectrum is that of independent particles, without local fields or spin–orbit coupling. The free electrons' damping isn't calculated, but taken as 0.1 eV. The transitions between bands are smeared by 0.1 eV, and their lifetimes, which would smooth peaks and dips, are left out.", "A reflectance is a flat surface's at normal incidence, and the colour is that of its mirror reflection in daylight. They and ε are means over polarisations. The film is free-standing and has that mean ε, and the sunlight is AM1.5G. The sphere is far smaller than the wavelength, and a value for a range is a mean over photon energy.", "The lowest plasmon is taken as the first energy at which ε₁ rises through zero with an ε₂ under 2, or under 5 if that zero is sharp. The strongest peak of energy loss can lie far higher. Over 8 eV ε₁ often grazes zero, so the plasmon can be many eV wide, and another zero could have counted. Its energy hasn't been tested against measurement.", "The remaining notes are on the crystal's structure and ground state.", "A real form can lie above another if it is made at high pressure or temperature. DFT can also misrank two forms, as r²SCAN puts rutile above anatase, and hcp Co above bcc.", "A partly filled 5f shell has several states in r²SCAN, and a calculation can end in one that is up to 0.1 eV per atom above the lowest, with another gap and another ranking of the magnetic orders. In our tests, r²SCAN's volumes for metals with moments on uranium, plutonium or americium ran from 6% too small to 15% too large.", "The ground state's moments on neptunium are the spins alone, without the orbital moments that spin–orbit coupling brings. The real moments on neptunium, and their order, may be quite different, and in many such metals they vanish.", "DFT can miss strong correlation in the 5f bands of neptunium, so the real states at the Fermi level may be quite different.", "r²SCAN can give a metal moments that are too large, or that the real one lacks, and can choose the wrong order."], "caution": "Some of these results are doubtful; see the notes after them.", "structure": {"cell": {"a": 4.414, "b": 12.751, "c": 6.387}, "sites": [["Np", "4c", 0, 0.0524, 0.25], ["Np", "4c", 0, 0.7753, 0.25], ["Si", "8f", 0, 0.4051, 0.0584]], "relaxed_in": "r²SCAN", "starting_structure": "a measured one from the Crystallography Open Database"}, "values": {"unscreened_plasma_energy_of_free_electrons_eV": 2.07, "least_unscreened_plasma_energy_over_polarisations_eV": 1.78, "polarisation_of_plasmon_and_onset": "along c", "lowest_plasmon_eV": 15.02, "interband_onset_eV": null, "reflectance_percent": {"450 nm": 46, "550 nm": 45, "633 nm": 46, "650 nm": 46}, "permittivity_at_633_nm": {"ε1": 4.7, "ε2": 16}, "interband_ε2": {"0.5 eV": 54, "0.75 eV": 38, "1 eV": 29, "1.25 eV": 25, "1.5 eV": 21, "2 eV": 16, "3 eV": 14, "5 eV": 10}, "colour_CIELAB": {"L*": 73, "a*": 0, "b*": -1, "C*": 1}, "sunlight_absorbed_by_an_opaque_piece_percent": 49, "daylight_through_a_10_nm_film_percent": 28, "width_of_hyperbolic_range_eV": 0.0, "absorption_of_a_small_sphere_in_water_um2_per_um3": {"400 to 700 nm": 13, "700 to 1350 nm": 5.9}, "mean_interband_ε2_from_800_to_2500_nm": 32}, "ground_state": {"method": "r²SCAN", "program": "dft", "energy_above_hull_meV_per_atom": 24, "magnetic_order": "antiferromagnetic"}, "notes_on_the_results": {"notes": ["The free electrons' plasma energy is 2.07 eV (1.8 along a, 2.2 along b and 2.2 along c). The plasmon is given for light polarised along c, where the crystal conducts best. That polarisation's ε₁ first rises through zero at 0.99 eV, but with an ε₂ of 32 that is too damped to count as a plasmon. The lowest zero that is sharp, or has little loss, is the plasmon at 15.02 eV.", "For light polarised along c, the ε₂ of the transitions between bands is already over 1 at 0.3 eV, the lowest energy that is looked at, so no onset is given. A clear window, in which it stays under 1 just above the plasmon, is looked for only where the plasmon lies under 5 eV.", "At 633 nm, depending on the polarisation, it reflects 42% along a, 48% along b and 49% along c, a contrast of 8 points by the unrounded values.", "The absorption of a small sphere of it in water has no strong, clear peak between 0.5 and 5 eV, but rises to 49 μm² per μm³ by 5 eV. The sphere's plasmon needs ε₁ near −3.5 and a small ε₂.", "From 3.22 eV to 5.64 eV, ε₁ is negative for one polarisation and positive for another, and that is the widest of several such stretches. But to count as hyperbolic it has to be larger in size than ε₂ in both, and no such range is 0.05 eV wide. Within that stretch it comes nearest at 4.67 eV, where ε is 1.2 + 12i along a, −0.16 + 11i along b and −0.90 + 9.7i along c.", "These are the figures of the magnetic order that is given, and can change much with that order. The plasma energy and colour can be far off if the moments are false. Correlation, which makes the electrons of a narrow f band heavier, is left out, so the real plasma energies are probably lower. Its magnetic order, with its orbitals, has less symmetry than the structure, and so adds to any difference between polarisations. Domains, or warmth, would average that part out. r²SCAN misplaces the f levels of Np, so the transitions from or to them are unreliable.", "The remaining notes are on the crystal's structure and ground state.", "Its volume ends 7% larger than in the measured structure from which it began, which is beyond the usual error.", "The crystal lies 24 meV per atom above another structure of this formula, a measured one (COD 1531249) in space group Pnma.", "In its magnetic order, a distortion shifts atoms by up to 0.02 Å, which is averaged out in the structure that is given."]}, "run_times": {"this_property": ["r²SCAN single point with independent-particle optics, with its SCF unconverged (16 atoms, 288 k-points, 197 empty bands, spin-polarised): 8.2 min on 16 vCPUs (AMD EPYC).", "r²SCAN single point with independent-particle optics (16 atoms, 288 k-points, 197 empty bands, spin-polarised): 1.9 h on 32 vCPUs (Intel Xeon).", "Together these used 64 vCPU-hours."]}}